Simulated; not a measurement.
{"formula": "MgRh2Ge2", "space_group": "I4/mmm", "property": "electric field gradients and quadrupole couplings", "method": {"name": "r²SCAN", "program": "dft", "known_error": "In our tests on 74 crystals, 83 quadrupole couplings of various elements lay typically 10% from the measured ones, and within 25% four times in five, though small ones can be far off."}, "notes": ["The gradients are for atoms at rest. Vzz is the tensor's principal value of largest size. A coupling is the size of eQVzz/h, for the isotope's tabulated quadrupole moment Q (Stone, IAEA, INDC(NDS)-0833, 2021)."], "caution": "Some of these results are doubtful; see the notes after them.", "values": {"sites": {"Mg": {"Vzz_1e21_V_per_m2": -0.82, "asymmetry": 0.0, "Vzz_axis": "along c", "isotope": "25Mg", "quadrupole_coupling_size_MHz": 3.92, "highest_NQR_line_MHz": 1.18}, "Rh": {"Vzz_1e21_V_per_m2": 0.41, "asymmetry": 0.0}, "Ge": {"Vzz_1e21_V_per_m2": -1.03, "asymmetry": 0.0, "isotope": "73Ge", "quadrupole_coupling_size_MHz": 4.88, "highest_NQR_line_MHz": 0.813}}}, "structure": {"cell": {"a": 4.106, "c": 10.006}, "sites": [["Mg", "2a", 0, 0, 0], ["Rh", "4d", 0, 0.5, 0.25], ["Ge", "4e", 0, 0, 0.3783]], "relaxed_in": "r²SCAN", "starting_structure": "a calculated one from the Open Quantum Materials Database"}, "ground_state": {"method": "r²SCAN", "program": "dft", "energy_above_hull_meV_per_atom": 76, "magnetic_order": "none"}, "notes_on_the_results": {"notes": ["At Rh and Ge, a coarser mesh of k-points may change the gradient by up to a quarter, or by 0.04 × 10²¹ V/m² where it is small."]}, "run_times": {"this_property": ["r²SCAN single point with electric field gradients, 2 runs (5 atoms): 23 s (2,304 k-points) and 39 s (4,608 k-points) on 4 vCPUs (Intel Xeon)."]}}